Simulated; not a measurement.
{"formula": "CaTiO3", "space_group": "P4mm", "property": "orbital make-up of the electronic states", "method": {"name": "r²SCAN, with Löwdin's projections of the states", "program": "our DFT code", "known_error": "In our tests on 61 crystals, our DFT code and VASP agreed within 0.05 eV on a centre and 1 point on a share nine times in ten, but another choice of orbitals often changes a share by 10 to 60% of itself, and typically moves a centre by 0.1 eV, or by 0.3 for an early metal's d and 0.7 for a metal's p."}, "notes": ["Our DFT code projects the states on free atoms' orbitals, made orthogonal by Löwdin's method, and our own script averages over energy, so counts and shares are approximate.", "A shell's centre is the mean energy of the middle 80% of its filled states, over all its element's atoms, and its marks are the means around their 10% and 90% points. Its count includes its share of the bonds, so a formally empty shell has one too.", "What a shell has below the lowest energy that is counted, as in the 2s bands of N, O and F, is left out, so its count can be short.", "Energies are from the valence-band top, and states are counted down to −12 eV. A shell may have gaps between its marks, so its centre is a mean and needn't be a level. Weight in a distant band can pull a mark far out, and the centre too.", "The shares of the highest filled and the lowest empty state are means over any states that are degenerate with them. Those within 0.3 eV can differ, since a flatter band nearby can outweigh that state.", "The rest of the states lies in shells that aren't named, such as most elements' outer s, or in no orbital, as between the atoms. Most metals' empty p shells aren't projected on, so their neighbours' counts and shares take in part of that weight.", "The empty d shell of Ca is projected on for the shares, and not for the counts.", "The d shell of Ca is wide enough to take in part of the neighbours' states, so its weight in the filled states can be too high.", "The remaining notes are on the crystal's structure and ground state.", "The gap in r²SCAN is typically 20 to 30% too narrow, by our tests."], "values": {"filled_shells": {"Ti 3d": {"electrons_per_atom": 2.0, "centre_eV": -3.37, "lower_mark_eV": -4.3, "upper_mark_eV": -1.6}, "O 2p": {"electrons_per_atom": 5.1, "centre_eV": -2.36, "lower_mark_eV": -4.1, "upper_mark_eV": -0.7}}, "shares_within_0.3_eV_of_the_valence_band_top_percent": {"O 2p": 97, "Ca 3d": 2, "the rest": 1}, "shares_within_0.3_eV_of_the_conduction_band_bottom_percent": {"Ti 3d": 94, "Ca 3d": 3, "O 2p": 3}, "shares_of_the_highest_filled_state_percent": {"O 2p": 97, "Ca 3d": 2}, "shares_of_the_lowest_empty_state_percent": {"Ti 3d": 95, "Ca 3d": 4}}, "structure": {"cell": {"a": 3.818, "c": 4.024}, "sites": [["Ca", "1a", 0, 0, 0], ["Ti", "1b", 0.5, 0.5, 0.4465], ["O", "1b", 0.5, 0.5, 0.8925], ["O", "2c", 0.5, 0, 0.3749]], "relaxed_in": "r²SCAN", "starting_structure": "a calculated one from the Open Quantum Materials Database"}, "ground_state": {"method": "r²SCAN", "program": "our DFT code", "energy_above_hull_meV_per_atom": 55, "magnetic_order": "none"}, "notes_on_the_results": {"notes": ["The remaining notes are on the crystal's structure and ground state.", "The crystal lies 55 meV per atom above another structure of this formula, a measured one (COD 1567488) in space group Pnma."]}, "run_times": {"this_property": ["Our DFT code, r²SCAN single point with density of states, 2 runs (5 atoms, 294 k-points, 3,150-point k-mesh for the density of states): 20 to 23 s each on 4 vCPUs (AMD EPYC).", "Of these, the runs added for the analysis of the shells (methods run: r²SCAN) used 80 vCPU-seconds.", "Of these, the runs added for the analysis of the band edges (methods run: r²SCAN) used 92 vCPU-seconds.", "A calculation may also rest on runs that weren't added for it."]}}